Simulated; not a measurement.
{"formula": "Ca3Fe3SbSi2O14", "space_group": "P321", "property": "effective masses", "method": {"name": "r²SCAN+U without spin–orbit coupling or phonons, as the bare bands' conductivity masses, averaged over each edge's carriers at 300 K", "program": "The DFT code and BoltzTraP2 26.3.1"}, "notes": ["A carrier's mass is the harmonic mean over directions.", "The distance to the next band is the least at one k-point, among the states within 0.1 eV of the edge.", "The masses are averaged over magnetic domains.", "A density-of-states mass is that of one band with both spins which would hold as many carriers.", "The moments are held in their order, which a real crystal may have lost at 300 K. Another order, even of nearly the same energy, can halve or double a heavy mass.", "Values are capped at 50 mₑ. A heavier mass is only rough, and the interpolation's noise can make it far too light.", "These masses can depend strongly on the U, and with the same U two codes differed by a quarter in one of our tests. Real carriers in such a crystal may hop as small polarons, which are left out.", "The remaining notes are on the crystal's structure and ground state.", "In our tests on oxides, the gap in r²SCAN with a U missed measured ones by 0.5 eV on average, and was about as often too wide as too narrow.", "r²SCAN+U can choose the wrong magnetic order, or give one to a crystal that really has none."], "caution": "Some of these results are doubtful; see the notes after them.", "structure": {"cell": {"a": 8.125, "c": 5.078}, "sites": [["Ca", "3e", 0.4268, 0, 0], ["Fe", "3f", 0.7499, 0, 0.5], ["Sb", "1a", 0, 0, 0], ["Si", "2d", "1/3", "2/3", 0.4467], ["O", "2d", "1/3", "2/3", 0.762], ["O", "6g", 0.0784, 0.2227, 0.7673], ["O", "6g", 0.1548, 0.6766, 0.3099]], "relaxed_in": "r²SCAN+U (U = 2.5 eV on Fe)", "starting_structure": "a calculated one from the Materials Cloud three-dimensional crystals database, as copied in the data set Massive Atomic Diversity"}, "values": {"electron_mass_mₑ": 6.1, "electron_masses_by_direction_mₑ": {"in the ab plane": "over 50", "along c": 2.1}, "electron_density_of_states_mass_mₑ": 5.2, "effective_density_of_conduction_states_at_300_K_per_cm3": 3e+20, "conduction_bottom_at": "Γ", "distance_to_the_next_conduction_band_of_its_spin_eV": 0.14, "distance_to_the_conduction_bottom_of_the_other_spin_eV": 0.18, "hole_mass_mₑ": 15, "hole_masses_by_direction_mₑ": {"in the ab plane": 16, "along c": 12}, "hole_density_of_states_mass_mₑ": 8.2, "effective_density_of_valence_states_at_300_K_per_cm3": 5.9e+20, "valence_top_at": "L", "distance_to_the_next_valence_band_of_its_spin_eV": 0.01, "distance_to_the_valence_top_of_the_other_spin_eV": 0.16}, "ground_state": {"method": "r²SCAN+U", "program": "dft", "energy_above_hull_meV_per_atom": 42, "magnetic_order": "ferrimagnetic", "kind_of_order_is_decided_in_this_method": false}, "notes_on_the_results": {"notes": ["Electrons, whose edge lies at Γ: 88 mₑ in the ab plane and 2.13 along c, with a harmonic mean of 6.10. Their density-of-states mass, that of one band with both spins which would hold as many carriers as all their valleys do, is 5.21 mₑ. At the edge's own wavevector, the next band of its spin lies 0.24 eV higher. Among the states within 0.1 eV of the edge, that vertical distance falls to about 0.14 eV. The other spin's edge lies about 0.18 eV higher.", "The remaining notes are on the crystal's structure and ground state.", "The magnetic order is undecided, since most of the net moment is that of Fe spins, alone or in chains or layers, on which the other spins' couplings largely cancel, and no order was obtained that differs only in that these alternate.", "A non-collinear magnetic order, of which none was calculated, is likely to be lower."], "on_the_method": {"known_error": "We have no test on magnets or on bands as narrow as its electrons' and holes', whose masses depend strongly on the functional and the U, and whose real carriers often hop as small polarons."}}, "run_times": {"this_property": ["r²SCAN+U single point with band energies, 4 runs (23 atoms, 200 k-points, spin-polarised): from 58 s (bands at 63 k-points) to 1.9 min (bands at 320 k-points) on 16 vCPUs (AMD EPYC), summing to 6.7 min.", "BoltzTraP2, band interpolation and Boltzmann transport (23 atoms, 17 bands, 306 irreducible k-points): 7 s on 4 vCPUs (AMD EPYC).", "Together these used 1.8 vCPU-hours."]}}